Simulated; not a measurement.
{"formula": "SrZr4(AsO4)6", "space_group": "R-3", "property": "point defect", "of": {"defect": "As vacancy"}, "method": {"name": "r²SCAN supercell at one k-point, searched from several starting structures in PBEsol, corrected for its size, and set against HSE06's band edges", "program": "VASP 6.6.1, with our DFT code for the band edges and the permittivity, and pydefect 0.10.1 for the correction"}, "notes": ["Charges from +3 to −5 were calculated, in a supercell of 105 atoms whose images lie 9.6 Å apart. There, at one mean-value k-point, away from Γ, VASP relaxed 73 defect structures with PBEsol, and then, with r²SCAN, the best at each charge that the defect held. A relaxation stops, often at its first step in the second functional, once it is predicted to gain under 4 meV more in the first or 8 meV in the second, and that gain is counted. One that runs out of steps may have up to 50 meV left. The size correction (after Kumagai and Oba) uses a static permittivity of 9.4 to 12.5 by axis.", "Only the nearest neighbours are listed, so longer bonds may be left out.", "The remaining notes are on the crystal's structure and ground state.", "The gap in r²SCAN is typically 20 to 30% too narrow, by our tests."], "caution": "Some of these results are doubtful; see the notes after them.", "structure": {"cell": {"a": 8.992, "c": 24.056}, "sites": [["Sr", "3a", 0, 0, 0], ["Zr", "6c", 0, 0, 0.1469], ["Zr", "6c", 0, 0, 0.3561], ["As", "18f", 0.0073, 0.287, 0.7477], ["O", "18f", 0.0131, 0.1811, 0.0862], ["O", "18f", 0.0019, 0.8111, 0.192], ["O", "18f", 0.0727, 0.2191, 0.4016], ["O", "18f", 0.0805, 0.216, 0.696]], "relaxed_in": "r²SCAN", "starting_structure": "a calculated one from the Materials Project"}, "values": {"stable_charges": null, "transition_levels": null, "formation_energy_with_fermi_level_at_valence_band_top_eV": null, "formation_energy_with_fermi_level_in_mid_gap_eV": null}, "ground_state": {"method": "r²SCAN", "program": "our DFT code", "energy_above_hull_meV_per_atom": 0, "magnetic_order": "none"}, "notes_on_the_results": {"notes": ["The band edges are HSE06's, by our DFT code, 6.4 eV apart. Aligned by the mean electrostatic potential, HSE06's valence-band top lies 0.81 eV below r²SCAN's, and its conduction-band bottom 0.44 eV above r²SCAN's, whose gap is 5.15 eV with the supercell's settings. Unless it is said below, a deep level stays put while those edges move, so its depth changes by that edge's shift.", "The defect's levels aren't settled, since at a charge of +3, +1, −1, −3 and −4 a run didn't finish or didn't settle, and at a charge of −5 the whole cell rearranged. Started from the same rearrangement, the perfect supercell gains nothing that matters in PBEsol, so the rearrangement is the defect's own, and reaches too far for this cell.", "The study goes on without counting those runs of the defect, so none of the numbers below is settled. That leaves no calculated state at a charge of −5, though one there may be stable. It may lie far lower, so any formation energy below may be far too high, and any charge beyond those that were calculated is a guess. As the Fermi level rises through the gap, the defect's charge goes from +3 to +2, then +1, then 0, then −1, then −3. (+3/+2) lies 0.97 eV above the valence-band top and 5.44 eV below the conduction-band bottom. (+2/+1) lies 2.34 eV above the valence-band top and 4.06 eV below the conduction-band bottom. (+1/0) lies 2.35 eV above the valence-band top and 4.06 eV below the conduction-band bottom. (0/−1) lies 2.92 eV above the valence-band top and 3.48 eV below the conduction-band bottom. (−1/−3) lies 3.43 eV above the valence-band top and 2.97 eV below the conduction-band bottom. It takes more than one electron at once (negative U), and there the charge −2 lies 0.17 eV higher.", "At a charge of −3, one Sr atom nearby moves 2.0 Å towards the site, and then has 4 O at 2.32 to 2.59 Å, and two O have formed a bond of 1.39 Å. At a charge of −1, one O atom nearby moves 3.0 Å, into the empty site, and then has 1 O at 1.43 Å, while one other O atom moves 2.7 Å, and 4 atoms have between them formed 2 O–O bonds of 1.42 Å. At a charge of 0, with one unpaired electron and 93% of the atoms' spin on two O, one O atom nearby moves 3.1 Å, into the empty site, and then has 1 O at 1.34 Å, while one other O atom moves 2.7 Å, and 4 atoms have between them formed 2 O–O bonds of 1.34 to 1.41 Å. At a charge of +1, one O atom nearby moves 1.7 Å, into the empty site, and then has 2 O at 1.43 Å, while one other O atom moves 1.0 Å towards the site, and 4 atoms have between them formed 3 O–O bonds of 1.43 Å. At a charge of +2, with one unpaired electron and 85% of the atoms' spin on two O, one O atom nearby moves 1.9 Å, into the empty site, and then has 1 O at 1.26 Å, while one other O atom moves 1.3 Å, and 4 atoms have between them formed 2 O–O bonds of 1.27 Å.", "Formation energy, not settled: 6.66 eV with the Fermi level in mid-gap (1.28 eV at the valence-band top and −2.49 eV at the conduction-band bottom), under the conditions of growth that favour the defect most, with a chemical potential, counted from the element at 0 K, of −2.06 eV for As, in equilibrium with O₂ gas at 1000 K and 1 bar, solid SrAs₂O₆ from the Materials Project and solid ZrO₂ from the Materials Project. Under the conditions that favour it least, it costs 1.36 eV more. Where the energy is below zero, the defect would form until it had moved the Fermi level.", "At a charge of −3 the defect can capture a hole from the valence-band top, which frees 3.26 eV. Its luminescence isn't settled, since its levels aren't, so these numbers are only for information. The atoms then rearrange, by 25.0 amu^½ Å in mass-weighted distance, and give 1.22 eV to phonons, so the emission peaks at 2.04 eV. Of that relaxation, 0.47 eV is the correction for the cell's size, mostly for the ions' polarisation beyond it. The motion and its forces are only those within the cell. An atom moves by 1.5 Å or more, so that distance is too long if a like site lies nearer. By the forces that set off that motion, the phonons' mean energy is 77 meV, and so the Huang–Rhys factor is 16. That makes the band 0.72 eV wide at half its height in the cold, and 0.76 eV at 300 K. The two states' parabolas cross 0.86 eV up, which is the classical barrier to capture without light. Any error in HSE06's gap passes into these energies. This capture is at the level (−2/−3), 3.26 eV above the valence-band top and 3.14 eV below the conduction-band bottom. That isn't among the levels above, since the state at a charge of −2 misses being stable by 0.17 eV where it comes nearest. In that state, with one unpaired electron and 92% of the atoms' spin on two O, one O atom nearby moves 2.3 Å, and then has 1 As at 1.87 Å and 2 Zr at 2.14 to 2.32 Å, while one other O atom moves 1.7 Å, and two O have formed a bond of 1.32 Å.", "At a charge of +3, +1, −1, −3, −4 and −5 at least one starting structure didn't settle, or rearranged the whole cell, and is left out. At a charge of −3 or above, the vacancy's holes can bond the anions around it in many ways. So further starting structures brought those anions together, or moved one towards the empty site. The most promising new structures, if any, were also relaxed in r²SCAN, and count where it finds them clearly lower. A still lower one isn't ruled out.", "These further numbers aren't settled. A state at a charge of −5 isn't counted, since the whole cell rearranged. If it is counted, then by r²SCAN's own states, at +3, +2, +1, 0, −1, −2, −3, −4 and −5, (−3/−5) lies 1.28 eV below the conduction-band bottom."], "on_the_method": {"known_error": "This sort of defect wasn't checked systematically, but donors' levels deeper than 0.1 eV were 0.4 eV from measured ones on average, and anion vacancies' 0.6 eV; formation energies were 0.5 eV off for Schottky and Frenkel pairs, nearly all in halides, and a like calculation of neutral oxygen vacancies was 0.8 eV off."}}, "run_times": {"this_property": ["Our DFT code, r²SCAN single point (35 atoms, 16 k-points): 10 s on 4 vCPUs (AMD EPYC).", "Our DFT code, HSE06 single point with band energies (35 atoms, 16 k-points, bands at 2 k-points): 2.6 min on 16 vCPUs (AMD EPYC).", "Our DFT code, r²SCAN single point with band energies (35 atoms, 50 k-points, bands at 4 k-points): 12 s on 16 vCPUs (AMD EPYC).", "Our DFT code, r²SCAN DFPT Γ-point phonons, permittivity and Born charges with their ground state (35 atoms, 16 k-points, further k-points of its own for the field's response): 83 s on 16 vCPUs (AMD EPYC).", "pydefect, finite-size charge corrections, 68 runs: 2 to 5 s each on 4 vCPUs (AMD EPYC), summing to 3.3 min.", "Its runs, timed or not, include those on the perfect crystal, and any on an element, but not those behind its hull of competing phases."]}}